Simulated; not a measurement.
{"formula": "InSb", "space_group": "F-43m", "property": "a dopant's or impurity's charge states, levels and formation energy", "of": {"defect": "interstitial Ni"}, "series": ["Guests between the atoms in InSb (F-43m)", "Ni between the atoms in different crystals"], "results": {"r²SCAN+rVV10": {"method": {"name": "r²SCAN+rVV10 supercell at one k-point, searched from several starting structures in PBEsol, corrected for its size, and set against HSE06's band edges, with the energies of the states that are stable or nearly so from a larger supercell of 128 atoms at four k-points", "program": "VASP 6.6.1 for the supercells and the alignment of the band edges, and our DFT code for the host's permittivities, gap in HSE06 and competing phases, with our own scripts for the search, the relaxations and the size correction", "known_error": "As it's run here, against 10 measured levels of interstitials (all in Si or Ge), this method was 0.08 eV off on average, or 7% of the gap (18% at worst), where guessing mid-gap is 27% off. Any that it didn't find in the gap (2) count as at its edge. That passed our mark. For impurities of all sorts it missed our pass mark in Ge, since it lacked over a fifth of the levels and it often mistook the change from one guest to another: 29 levels were 24% of the gap off on average, and mostly too high. The tests of the method as it's run here weren't blind: the calculation, and our rules for which values count, were refined after results on those cases had been seen, though nothing was fitted to them. Formation energies were checked only for 8 interstitial 3d metals in Si, and were 0.43 eV (16%) from measured ones on average, and mostly too low.", "formation_energies": "They are VASP's, all shifted by under 0.01 eV, which is our DFT code's difference from it on single points at a charge of +1, each with its own elements. That is because VASP's PAW files here are lighter."}, "values": {"host_band_gap_in_HSE06_eV": 0.36, "stable_charges": [1, 0], "further_charges_may_be_stable": true, "transition_levels": [{"charges": "+1/0", "above_valence_band_eV": 0.28, "below_conduction_band_eV": 0.08}], "formation_energy_with_fermi_level_at_valence_band_top_eV": {"+2": 1.98, "+1": 1.63, "0": 1.91}, "formation_energy_with_fermi_level_in_mid_gap_eV": 1.81, "growth_for_these_energies": {"favours_the_defect": "most", "chemical_potentials_from_elements_at_0_K_eV": {"Ni": -0.32}, "in_equilibrium_with": ["solid Ni₂In₃ from the Materials Project", "solid Ni₄InSb₃ from our own calculations"]}, "unpaired_electrons": {"+1": 1, "0": 0}}, "bader_charges": {"method": "Bader's partition of r²SCAN+rVV10's density in our DFT code, on VASP's structures and spins, in units of e. They are usually much smaller than formal charges.", "by_the_cell's_charge": {"+1": {"guest": -0.01, "nearest_neighbours": [{"element": "In", "count": 3, "mean_charge": 0.52, "in_the_perfect_crystal": 0.53}, {"element": "Sb", "count": 3, "mean_charge": -0.5, "in_the_perfect_crystal": -0.53}]}, "0": {"guest": -0.14, "nearest_neighbours": [{"element": "In", "count": 3, "mean_charge": 0.52, "in_the_perfect_crystal": 0.53}, {"element": "Sb", "count": 3, "mean_charge": -0.51, "in_the_perfect_crystal": -0.53}]}}}, "second_code": {"method": "Our DFT code repeated the stable states in r²SCAN+rVV10 as single points on VASP's structures and spins, with its own PAW files and its own energies of the elements. It then searched each for a lower electronic state, with the spin free and the atoms held. The structures, the band edges, any change in a larger supercell and any hydrogen-like estimate are taken from the first calculation, so those aren't checked.", "levels_above_valence_band": {"(+1/0)": {"VASP_eV": 0.28, "dft_eV": 0.3, "difference_as_percent_of_the_gap": 6.4}}, "formation_energy_from_the_elements_in_mid_gap": {"VASP_eV": 1.5, "dft_eV": 1.5, "difference_as_percent": -0.1}, "search_by_charge": {"+1": "It found no state more than 0.05 eV lower.", "0": "It found no state more than 0.05 eV lower."}}}, "HSE06": {"method": {"name": "HSE06 supercell at one k-point, with the atoms relaxed from where r²SCAN+rVV10 left them after a search in PBEsol, and also from where the other hybrid did, and corrected for its size, with r²SCAN+rVV10's changes of energy in a larger supercell of 128 atoms at four k-points", "program": "Our DFT code, after the semilocal runs in VASP 6.6.1, with our own scripts for the search, the relaxations and the size correction", "known_error": "As it's run here, against 9 measured levels of interstitials (all in Si or Ge), this method was 0.13 eV off on average, or 12% of the gap (28% at worst), where guessing mid-gap is 26% off. Any that it didn't find in the gap (2) count as at its edge. That missed our pass mark, since it lacked over a fifth of the levels. It gave no value for 1 more. For impurities of all sorts it missed our pass mark in Ge, since it lacked over a fifth of the levels and it often mistook the change from one guest to another: 30 levels were 24% of the gap off on average, and mostly too high. The tests of the method as it's run here weren't blind: the calculation, and our rules for which values count, were refined after results on those cases had been seen, though nothing was fitted to them."}, "values": {"host_band_gap_eV": 0.36, "stable_charges": [1, 0], "further_charges_may_be_stable": true, "transition_levels": [{"charges": "+1/0", "above_valence_band_eV": null, "below_conduction_band_eV": null}]}}, "DD-RSH-CAM": {"method": {"name": "DD-RSH-CAM supercell at one k-point, with the atoms relaxed from where r²SCAN+rVV10 left them after a search in PBEsol, and also from where the other hybrid did, and corrected for its size, with r²SCAN+rVV10's changes of energy in a larger supercell of 128 atoms at four k-points", "program": "Our DFT code, after the semilocal runs in VASP 6.6.1, with our own scripts for the search, the relaxations and the size correction", "known_error": "As it's run here, against 9 measured levels of interstitials (all in Si or Ge), this method was 0.23 eV off on average, or 20% of the gap (54% at worst), and mostly too high, where guessing mid-gap is 26% off. Any that it didn't find in the gap (2) count as at its edge. That missed our pass mark, since it lacked over a fifth of the levels. It gave no value for 1 more. For impurities of all sorts it missed our pass mark in Ge, since it lacked over a fifth of the levels and it often mistook the change from one guest to another: 30 levels were 23% of the gap off on average, and mostly too high. The tests of the method as it's run here weren't blind: the calculation, and our rules for which values count, were refined after results on those cases had been seen, though nothing was fitted to them."}, "values": {"host_band_gap_eV": 0.44, "stable_charges": [2, 1, 0], "further_charges_may_be_stable": true, "transition_levels": [{"charges": "+2/+1", "above_valence_band_eV": 0.12, "below_conduction_band_eV": 0.31}, {"charges": "+1/0", "above_valence_band_eV": null, "below_conduction_band_eV": null}]}}}, "agreement": "The functionals r²SCAN+rVV10, HSE06 and DD-RSH-CAM agree that this defect can turn positive (a donor level), but not on its charges: in r²SCAN+rVV10 and HSE06 it is stable at a charge of +1 and 0; in DD-RSH-CAM at +2, +1 and 0. A level counts here however deep it is, and needn't dope the crystal. Further charges may be stable in each. No level has a value in two of them. Levels that aren't settled in HSE06 and DD-RSH-CAM are left out of this comparison, and may differ more. These results aren't independent: the hybrids start from r²SCAN+rVV10's structures and spins, or from each other's, and try no other charge, and r²SCAN+rVV10 takes HSE06's band edges. At a charge of +2 the two hybrids ended in different structures. Each tried the other's only where its notes say so, and no value of r²SCAN+rVV10's comes from either. At a charge of +2 their spins differ, with a net moment of 2 μB in r²SCAN+rVV10, 0 μB in HSE06 and 2 μB in DD-RSH-CAM.", "formation_energy_from_the_elements_in_mid_gap": {"about": "The guest comes from its element at 0 K, and any atom that it replaces returns to its own, so no compound limits their chemical potentials. The Fermi level is in the middle of HSE06's gap, and each method has its own lowest charge there. The elements have r²SCAN's structures and magnetic orders in each method, but for weak moments and moves worth under 0.05 eV, and any change that r²SCAN found in a larger supercell is added in each. Unless it's noted otherwise, the r²SCAN and rev-vdW-DF2 values are VASP's, shifted by our DFT code's difference from it on single points in r²SCAN. The HSE06 value comes from the same code and supercells as its levels, with no dispersion forces. The rev-vdW-DF2 value comes from single points in VASP on r²SCAN's structures and spins, at each charge within 0.5 eV of the lowest in r²SCAN. HSE06's and rev-vdW-DF2's formation energies haven't been checked against measurements.", "r²SCAN+rVV10": {"program": "VASP, shifted towards our DFT code", "charge": 1, "energy_eV": 1.5}, "HSE06": {"no_value": "It isn't settled in this method."}, "rev-vdW-DF2": {"program": "VASP, shifted towards our DFT code", "charge": 1, "energy_eV": 1.31}, "agreement": {"on_the_sign": "they agree", "spread_eV": 0.19, "spread_as_percent_of_the_mean_size": 14}}, "explaining_quantities": {"about": "These are for the first supercell, and the charges that came out stable, except those whose energy is only an estimate. Each functional relaxes from the last one's structure, and stops once it's predicted to gain under 8 meV more (16 in r²SCAN, after its first step), so distances may be a few hundredths of an Å off its own minimum, or still the last one's. One k-point can split bonds that should be equal, by as much as 6% for a soft centre in a narrow gap, and so a splitting of that size doesn't show a real distortion. A guest's move off its site may be false too. Orbitals are Kohn–Sham ones at the supercell's one k-point, which misses the band edges, and count from that functional's own valence-band top with no correction for the cell's charge, so they aren't transition levels. The nearest atoms needn't all be bonded.", "host_band_edges_on_r²SCAN+rVV10's_structure_with_the_mean_potentials_aligned": {"r²SCAN+rVV10": {"valence_band_top_eV": 0.0, "conduction_band_bottom_eV": 0.11}, "HSE06": {"valence_band_top_eV": -0.2, "conduction_band_bottom_eV": 0.16}}, "host_static_permittivity_in_HSE06_principal_values": [16.0, 16.0, 16.0], "r²SCAN+rVV10": {"moments_and_shares": "within VASP's atomic spheres", "by_charge": {"+1": {"nearest_atoms_Å": {"Sb": [2.61, 2.62, 2.66], "In": [2.77, 2.78, 2.79]}, "largest_move_of_a_host_atom_Å": 0.11, "the_cell's_moment_μB": 1, "moment_on_the_guest_μB": 0.52, "highest_filled_orbital": {"eV": -0.11, "percent_on_the_guest": 4}, "lowest_empty_orbital": {"eV": 0.2, "percent_on_the_guest": 57}}, "0": {"no_atom_moved_in_this_functional": true, "nearest_atoms_Å": {"Sb": [2.62, 2.62, 2.63], "In": [2.73, 2.74, 2.74]}, "largest_move_of_a_host_atom_Å": 0.12, "the_cell's_moment_μB": 0, "highest_filled_orbital": {"eV": 0.09, "percent_on_the_guest": 48}, "lowest_empty_orbital": {"eV": 1.18, "percent_on_the_guest": 6}}}}, "HSE06": {"moments_and_shares": "Hirshfeld's and Voronoi's, in our DFT code", "by_charge": {"+1": {"is_settled": false, "nearest_atoms_Å": {"Sb": [2.66, 2.66, 2.73], "In": [2.82, 2.83, 2.88]}, "largest_move_of_a_host_atom_Å": 0.13, "the_cell's_moment_μB": 1, "moment_on_the_guest_μB": 0.89, "highest_filled_orbital": {"eV": -0.18, "percent_on_the_guest": 1}, "lowest_empty_orbital": {"eV": 1.43, "percent_on_the_guest": 17}}}}, "DD-RSH-CAM": {"moments_and_shares": "Hirshfeld's and Voronoi's, in our DFT code", "by_charge": {"+2": {"nearest_atoms_Å": {"Sb": [2.79, 2.83, 2.84, 2.85], "In": [3.31, 3.31, 3.33, 3.35, 3.39, 3.4]}, "largest_move_of_a_host_atom_Å": 0.13, "the_cell's_moment_μB": 2, "moment_on_the_guest_μB": 1.86, "highest_filled_orbital": {"eV": -0.19, "percent_on_the_guest": 0}, "lowest_empty_orbital": {"eV": 0.88, "percent_on_the_guest": 20}}, "+1": {"nearest_atoms_Å": {"Sb": [2.7, 2.7, 2.75], "In": [2.84, 2.84, 2.87]}, "largest_move_of_a_host_atom_Å": 0.13, "the_cell's_moment_μB": 1, "moment_on_the_guest_μB": 1.05, "highest_filled_orbital": {"eV": -0.16, "percent_on_the_guest": 1}, "lowest_empty_orbital": {"eV": 1.48, "percent_on_the_guest": 6}}}}}, "structure": {"host": {"relaxed_in": "r²SCAN+rVV10", "relaxed_by": "our DFT code", "cell": {"a": 6.521}, "sites": [["In", "4a", 0, 0, 0], ["Sb", "4c", 0.25, 0.25, 0.25]], "starting_structure": "a measured one from the Crystallography Open Database"}, "defect_in_r²SCAN+rVV10": {"supercell_vectors_Å": [[9.781, 0.0, -9.781], [0.0, 9.781, -9.781], [9.781, 9.781, 0.0]], "the_16_nearest_atoms_from_the_guest_by_charge_Å": {"+1": [["Sb", 0.82, -0.84, 2.33], ["Sb", -2.34, -0.84, -0.83], ["Sb", 0.86, 2.36, -0.87], ["In", 2.6, 0.7, 0.64], ["In", -0.65, 0.71, -2.61], ["In", -0.69, -2.61, 0.68], ["In", -0.77, 0.81, 4.0], ["In", -0.76, 4.02, 0.76], ["In", -4.01, 0.8, 0.76], ["Sb", -2.41, 2.43, 2.4], ["Sb", 0.94, -4.2, -0.95], ["Sb", 4.21, -0.95, -0.95], ["Sb", 0.94, -0.95, -4.22], ["In", 2.57, -2.56, -2.58], ["Sb", 4.15, 2.34, 2.33], ["In", 2.55, -2.49, 3.94]], "0": [["Sb", 0.83, -0.84, 2.34], ["Sb", -2.34, -0.83, -0.83], ["Sb", 0.84, 2.34, -0.85], ["In", 2.56, 0.66, 0.67], ["In", -0.67, -2.57, 0.67], ["In", -0.68, 0.67, -2.57], ["In", -0.77, 4.0, 0.76], ["In", -0.77, 0.78, 4.01], ["Sb", -2.41, 2.4, 2.4], ["In", -4.02, 0.77, 0.76], ["Sb", 0.93, -4.2, -0.95], ["Sb", 4.2, -0.94, -0.94], ["Sb", 0.93, -0.94, -4.21], ["In", 2.55, -2.55, -2.56], ["Sb", 4.14, 2.33, 2.32], ["Sb", -2.33, -4.15, 2.32]]}}}, "notes": {"on all the methods": ["Charges from +4 to 0 were calculated, in a supercell of 54 atoms whose images lie 13.8 Å apart. There, at one mean-value k-point, away from Γ, VASP relaxed 64 defect structures with PBEsol, and then, with r²SCAN+rVV10, the best at each charge that the defect held. A relaxation stops, often at its first step in the second functional, once it is predicted to gain under 4 meV more in the first or 8 meV in the second (16 after its first step), and that gain is counted. One that runs out of steps may have up to 50 meV left. The size correction (after Kumagai and Oba) uses a static permittivity of 16.0, from our DFT code's perturbation theory with HSE06. That permittivity may not be converged. Of the structures in PBEsol, 36 began from random places, at charges of +2, +1 and 0, and four of these came to no usable end. Where PBEsol left other forms near the best there, the lowest few were relaxed in r²SCAN+rVV10 too. Last, one in PBEsol began from the best structure of a nearby charge. That stage found no clearly lower state that is counted. Since the first supercell's size can decide between close structures, one more of them, at a charge of +1, was relaxed in r²SCAN+rVV10 in a larger one too. No clearly lower state came of that.", "Only its likeliest places and some random ones were calculated, so a lower one may have been missed.", "A guest that takes a host atom's site, and leaves that atom between the others, can count as this defect too, but the search often misses such forms. The values aren't compared with those of the two as separate defects, which may cost less.", "Only the nearest neighbours are listed, so longer bonds may be left out.", "Every value leaves out spin–orbit coupling.", "The host was relaxed with its symmetry kept. On a coarser k-mesh that both codes took, VASP's gap with the supercell's PAW files differs from our DFT code's in HSE06 by +0.021 eV (+5.8%), and in DD-RSH-CAM by +0.098 eV (+22.5%). The conduction-band bottom is set by our DFT code's gap, so depths below it from VASP's cells would change by as much against VASP's own.", "DD-RSH-CAM's share of exact exchange comes from the electronic permittivity in HSE06, since r²SCAN nearly closes the gap, and wasn't made self-consistent. Fitted to the screening in the random-phase approximation on r²SCAN's bands, its inverse range is 1.12 Å⁻¹.", "Spin–orbit coupling closes the host's gap in r²SCAN, or nearly does, and may invert its bands, so that gap's change may understate how far the edges move.", "The search can still miss a lower structure. In 91 settled defects of a random sample, twelve further random starting structures at each charge that they held lowered the least energy at some Fermi level by over 0.1 eV in 11, in r²SCAN's first supercell. The median of those falls was 0.4 eV (17% of the gap), and the largest 1.9 eV. Counting unstable charges too, 27 of 424 states fell by over 0.1 eV. This record's values include no such further random structures.", "To scale any error here, 0.1 eV is 28% of this crystal's gap in HSE06. The tests and other runs of ours that the methods' notes cite mostly used earlier builds of the programs."], "on r²SCAN+rVV10": ["Aligned by the mean electrostatic potential, HSE06's valence-band top lies 0.20 eV below r²SCAN+rVV10's, and its conduction-band bottom 0.05 eV above r²SCAN+rVV10's, whose gap is 0.11 eV with the supercell's settings. Spin–orbit coupling is left out, and may narrow that gap by up to a few tenths of an eV. Unless it is said below, a deep level stays put while those edges move, so its depth changes by that edge's shift.", "With r²SCAN+rVV10, VASP also relaxed the states that are stable or nearly so in a larger supercell, of 128 atoms whose images lie 18.4 Å apart, and corrected them likewise. That changed their energies by +0.09 eV at +1 and +0.08 eV at 0. In that cell they and the perfect crystal were last relaxed with four k-points in place of one, which by itself changed their energies by up to 0.06 eV. The results include those changes, while the structures are the first cell's. Any other charge takes the change of the nearest one that was repeated. Counting from the valence-band top, the first cell alone gave (+1/0) at 0.28 eV.", "At a charge of +1, with one unpaired electron and 65% of the atoms' spin on one Ni, it has 3 Sb at 2.61 to 2.66 Å and 3 In at 2.78 Å. At a charge of 0, it has 3 Sb at 2.63 Å and 3 In at 2.74 Å.", "From its element at 0 K, whatever else that would form, it costs 0.32 eV less.", "Where Ni has a partly filled d or f shell, its levels are less sure, since r²SCAN misplaces such a shell. No run was made at a negative charge, since the search stops where PBEsol shows no level of the defect's own for more electrons, so such a state isn't ruled out.", "These numbers aren't settled, and are only for information. With the Fermi level at the valence-band top, the formation energy came out at 3.37 eV at a charge of +4.", "At a charge of +2, where it isn't stable, the last carriers may be the band's own, which only so small a cell holds near the defect.", "The chemical potentials rest on energies at 0 K in r²SCAN+rVV10, by our DFT code, of the elements, the host and any competing phases, each relaxed within its symmetry and searched for lower magnetic states in small cells. Those phases were picked from lists of known and predicted crystals by earlier calculations and learned potentials' estimates, so one may have been missed. Unmeasured cells that seem to be only the host with a little of the guest weren't counted.", "The potentials depend on a compound of which our lists have no measured structure. If it isn't really so stable, the defect would usually cost less."], "on HSE06": ["Our DFT code then relaxed the perfect cell and six of the defect's structures in HSE06, on the same lattice but without dispersion forces. The perfect cell's atoms hardly moved. The valence-band top is the perfect cell's highest level, moved by HSE06's step from its k-point to the true top, and the gap of 0.4 eV is HSE06's by our DFT code. Spin–orbit coupling is left out, and may narrow that gap by up to a few tenths of an eV.", "At each structure's end our DFT code searched for a lower electronic state, with the net spin free. The atoms were held in that search, so it can miss a state that is lower only once they have moved. At a charge of +4 it found a state 0.41 eV lower, with a net moment of 2.0 μB, which isn't counted, since a carrier is in a band or a wide orbital there, which gains too much by exchange with itself in so small a cell. At a charge of +2 it found a state 0.48 eV lower, with a net moment of 0.0 μB, which isn't counted, since a carrier is in a band or a wide orbital there, which gains too much by exchange with itself in so small a cell.", "At a charge of +2 the defect was also relaxed from the structure and spin that it has in DD-RSH-CAM, which gave no clearly lower state that it holds tightly.", "With r²SCAN+rVV10, VASP also relaxed the states that are stable or nearly so in a larger supercell, of 128 atoms whose images lie 18.4 Å apart, and corrected them likewise. That changed their energies by +0.09 eV at +1 and +0.08 eV at 0. In that cell they and the perfect crystal were last relaxed with four k-points in place of one, which by itself changed their energies by up to 0.06 eV. HSE06 wasn't run in that cell, and its energies at those charges are given the same changes. Any other charge takes the change of the nearest one that was repeated.", "As the Fermi level rises through the gap, the defect's charge goes from +1 to 0. (+1/0) isn't settled: at a charge of 0, a further electron may well be held like the one before it, but this method can't show by how much. It isn't known whether the defect can turn negative.", "Counting from the valence-band top, the study from r²SCAN+rVV10's energies, in the same gap, has (+1/0) at 0.28 eV.", "At a charge of +1, with one unpaired electron and 86% of the atoms' spin on one Ni, it has 3 Sb at 2.66 to 2.73 Å and 3 In at 2.82 to 2.88 Å.", "The defect's own relaxation in HSE06 gained 0.05 eV at +4, 0.02 eV at +2, 0.08 eV at +1 and 0.01 eV at 0.", "Where Ni has a partly filled d or f shell, its levels are less sure, since its starting structures and spins come from semilocal functionals, and a hybrid too can misplace such a shell.", "These further numbers aren't settled. By HSE06's own states, at +4, +2, +1 and 0, (+1/0) lies 0.31 eV inside the conduction band."], "on DD-RSH-CAM": ["Our DFT code then relaxed the perfect cell and six of the defect's structures in DD-RSH-CAM, on the same lattice but without dispersion forces. The perfect cell's atoms hardly moved. The valence-band top is the perfect cell's highest level, moved by DD-RSH-CAM's step from its k-point to the true top, and the gap of 0.4 eV is DD-RSH-CAM's by our DFT code. Spin–orbit coupling is left out, and may narrow that gap by up to a few tenths of an eV. DD-RSH-CAM's share of exact exchange falls from 100% at short range to 7% at long range, which is the inverse of the crystal's electronic permittivity, and is half way between at 0.4 Å.", "At each structure's end our DFT code searched for a lower electronic state, with the net spin free. The atoms were held in that search, so it can miss a state that is lower only once they have moved. At a charge of +2 the state that counts is that search's, with two unpaired electrons, and lies 0.44 eV below the state with two unpaired electrons from which the search began, which is part of its gain on relaxing. At a charge of 0 the state that counts is that search's, with opposed moments and no net spin, and lies 0.99 eV below the state with no net spin from which the search began, which is part of its gain on relaxing.", "At a charge of 0 the defect was also relaxed from the structure and spin that it has in HSE06, which gave no clearly lower state that it holds tightly.", "With r²SCAN+rVV10, VASP also relaxed the states that are stable or nearly so in a larger supercell, of 128 atoms whose images lie 18.4 Å apart, and corrected them likewise. That changed their energies by +0.09 eV at +1 and +0.08 eV at 0. In that cell they and the perfect crystal were last relaxed with four k-points in place of one, which by itself changed their energies by up to 0.06 eV. DD-RSH-CAM wasn't run in that cell, and its energies at those charges are given the same changes. Any other charge takes the change of the nearest one that was repeated.", "As the Fermi level rises through the gap, the defect's charge goes from +2 to +1, then 0. (+2/+1) lies 0.12 eV above the valence-band top and 0.31 eV below the conduction-band bottom. (+1/0) isn't settled: at a charge of 0, a further electron may well be held like the one before it, but this method can't show by how much. It isn't known whether the defect can turn negative.", "Counting from the valence-band top, the study from r²SCAN+rVV10's energies, in HSE06's gap of 0.4 eV, has (+1/0) at 0.28 eV. That puts (+1/0) 0.08 eV below HSE06's conduction-band bottom.", "At a charge of +2, with two unpaired electrons and 93% of the atoms' spin on one Ni, it has 4 Sb at 2.79 to 2.85 Å and 5 In at 3.31 to 3.39 Å. At a charge of +1, with one unpaired electron and 95% of the atoms' spin on one Ni, it has 3 Sb at 2.70 to 2.75 Å and 3 In at 2.84 to 2.87 Å.", "In DD-RSH-CAM some of the charge is in a band at a charge of +4, so that state is left out.", "The defect's own relaxation in DD-RSH-CAM gained 0.59 eV at +2, 0.19 eV at +1 and 1.01 eV at 0.", "Where Ni has a partly filled d or f shell, its levels are less sure, since its starting structures and spins come from semilocal functionals, and a hybrid too can misplace such a shell. That near the valence-band top, and at so high a charge, (+2/+1) may not lie in the gap at all, given the error of the correction for the cell's size.", "These further numbers aren't settled. By DD-RSH-CAM's own states, at +4, +2, +1 and 0, (+1/0) lies 0.83 eV inside the conduction band. The energy of so spread an electron depends on the cell. At its one k-point, the perfect crystal's lowest empty level lies 1.13 eV above the conduction-band bottom, and the electron gains up to 0.11 eV by exchange with itself."]}, "run_times": ["HSE06 single point, with a search for lower states, in our DFT code (54 atoms): 302 s on 8 vCPUs (AMD EPYC).", "HSE06 relaxation, with a search for lower states, in our DFT code, 7 runs (54 to 55 atoms): 134 to 5,674 s each on 8 vCPUs (AMD EPYC, Intel Xeon).", "HSE06 band edges of the host in our DFT code (2 atoms): 6 s on 16 vCPUs (AMD EPYC).", "DD-RSH-CAM single point, with a search for lower states, in our DFT code (54 atoms): 335 s on 8 vCPUs (AMD EPYC).", "DD-RSH-CAM relaxation, with a search for lower states, in our DFT code, 8 runs (54 to 55 atoms): 185 to 31,734 s each on 8 vCPUs (AMD EPYC, Intel Xeon).", "DD-RSH-CAM band edges of the host in our DFT code (2 atoms): 7 s on 16 vCPUs (AMD EPYC).", "HSE06 single point of a reference in our DFT code (1 atoms): 94 s on 8 vCPUs (AMD EPYC).", "r²SCAN+rVV10 single point, with a search for lower states, in our DFT code, 3 runs (54 to 55 atoms): 110 to 147 s each on 8 vCPUs (AMD EPYC).", "r²SCAN+rVV10 single point of a reference in our DFT code (1 atoms): 5 s on 8 vCPUs (AMD EPYC)."]}